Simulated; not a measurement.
{"formula": "Ag2CdZn3Ga2S8", "space_group": "P1", "property": "point defect", "of": {"defect": "Sr on Ag's site", "site": ["Ag", "1a", 0.4882, 0.3203, 0.515]}, "method": {"name": "r²SCAN supercell at one k-point, searched from several starting structures in PBEsol, corrected for its size, and set against HSE06's band edges", "program": "VASP 6.6.1, with our DFT code for the band edges and the permittivity, and pydefect 0.10.1 for the correction", "known_error": "Twenty donors' levels were 0.15 eV from measured ones on average, but the seven deeper than 0.1 eV were 0.4 off and the worst 1.4; formation energies were 0.5 eV off for Schottky and Frenkel pairs, nearly all in halides, and a like calculation of neutral oxygen vacancies was 0.8 eV off."}, "notes": ["Charges from +1 to −1 were calculated, in a supercell of 64 atoms whose images lie 12.2 Å apart. There, at one mean-value k-point, away from Γ, VASP relaxed nine defect structures with PBEsol, and then, with r²SCAN, the best at each charge that the defect held. A relaxation stops, often at its first step in the second functional, once it is predicted to gain under 4 meV more in the first or 8 meV in the second, and that gain is counted. One that runs out of steps may have up to 50 meV left. The size correction (after Kumagai and Oba) uses a static permittivity of 8.6 to 9.0 by axis. Of two sites it is on the one that is lowest at a charge of +1, by 0.09 eV in PBEsol. Its other charges were started only there, and on another site its levels may differ.", "The remaining notes are on the crystal's structure and ground state.", "r²SCAN puts Cu's and Ag's filled d levels too high, so such a compound's gap is typically 0.6 to 1.1 eV too narrow, and can close."], "caution": "Some of these results are doubtful; see the notes after them.", "structure": {"cell": {"a": 6.421, "b": 6.683, "c": 7.917, "alpha": 90.15, "beta": 90.03, "gamma": 89.86}, "sites": [["Ag", "1a", 0, 0, 0], ["Ag", "1a", 0.4882, 0.3203, 0.515], ["Cd", "1a", 0.9903, 0.4999, 0.2605], ["Zn", "1a", 0.4889, 0.8412, 0.2557], ["Zn", "1a", 0.4868, 0.833, 0.7584], ["Zn", "1a", 0.9888, 0.4995, 0.7581], ["Ga", "1a", 0.4896, 0.3445, 1.0032], ["Ga", "1a", 0.985, 0.9879, 0.5137], ["S", "1a", 0.3424, 0.9647, 0.5087], ["S", "1a", 0.3532, 0.5067, 0.775], ["S", "1a", 0.3851, 0.5047, 0.2431], ["S", "1a", 0.3915, 0.0129, 0.0058], ["S", "1a", 0.8438, 0.3524, 0.9934], ["S", "1a", 0.8523, 0.8547, 0.2726], ["S", "1a", 0.8528, 0.823, 0.7412], ["S", "1a", 0.8839, 0.3138, 0.5241]], "relaxed_in": "r²SCAN", "starting_structure": "a calculated one from the Materials Project"}, "values": {"host_band_gap_eV": 2.66, "stable_charges": [1, 0], "transition_levels": [{"charges": "+1/0", "above_valence_band_eV": 2.63, "below_conduction_band_eV": 0.04, "kind": "shallow donor"}], "formation_energy_with_fermi_level_at_valence_band_top_eV": {"+1": 0.0, "0": 2.63, "-1": 5.7}, "formation_energy_with_fermi_level_in_mid_gap_eV": 1.33, "growth_for_these_energies": {"favours_the_defect": "most", "chemical_potentials_from_elements_at_0_K_eV": {"Sr": -4.58, "Ag": 0.0}, "in_equilibrium_with": ["the phases into which the crystal would decompose, in its place", "elemental Ag", "solid CdS from the Materials Project", "solid ZnS from the Materials Project", "solid SrGa₂S₄ from the Materials Project"]}}, "ground_state": {"method": "r²SCAN", "program": "our DFT code", "energy_above_hull_meV_per_atom": 8, "magnetic_order": "none"}, "notes_on_the_results": {"notes": ["Aligned by the mean electrostatic potential, HSE06's valence-band top lies 0.47 eV below r²SCAN's, and its conduction-band bottom 0.21 eV above r²SCAN's, whose gap is 1.99 eV with the supercell's settings. Unless it is said below, a deep level stays put while those edges move, so its depth changes by that edge's shift.", "The level (+1/0) is shallow: no deeper state of its electron was found by a search that began in PBEsol, and a hydrogen-like model with a calculated band mass of 0.2 free-electron masses binds it by roughly 0.035 eV. No negative state was found to be stable in the gap (though the crossing (+1/−1) lies only 0.19 eV inside the conduction band).", "At a charge of +1, it has 5 S at 2.80 to 3.28 Å, where Ag had 4 S at 2.54 to 2.57 Å, and lies 0.3 Å off the site.", "At a charge of −1 it or the atoms near it can rearrange, but the best such structure that was found misses being stable by 0.41 eV where it comes nearest: it has 5 S at 2.79 to 2.89 Å, where Ag had 4 S at 2.54 to 2.57 Å, and one Ga atom has moved 1.5 Å away from the defect's site.", "These energies put the crystal 8 meV per atom above its competing phases of other formulas, which is within the functional's error, so it is taken as level with them, which narrows the chemical potentials' range or fixes them.", "At a charge of −1 the extra electrons spread widely from each of the search's usual starting structures that settled in PBEsol, whose conduction band lies too low. So three distorted starting structures were relaxed again at a k-point where that band lies 0.45 eV higher. The lowest structure that kept those electrons localised was relaxed in r²SCAN at the usual k-point, and kept them there too.", "Only the nearest neighbours are listed, so longer bonds may be left out. HSE06 often makes so wide a gap too narrow, by a few tenths of an eV or, in the widest, by over 2 eV, so levels may lie further from one edge or both than is given, and one just inside the true gap may be missed. The edges' error also passes into the formation energies of charged states, and of those with a shallow or localised carrier."]}, "run_times": {"this_property": ["Our DFT code, r²SCAN single point (16 atoms, 36 k-points): 23 s on 4 vCPUs (AMD EPYC).", "Our DFT code, HSE06 single point with band energies (16 atoms, 36 k-points, bands at 1 k-point): 5.1 min on 16 vCPUs (AMD EPYC).", "Our DFT code, r²SCAN single point with band energies (16 atoms, 60 k-points, bands at 4 k-points): 17 s on 16 vCPUs (AMD EPYC).", "Our DFT code, r²SCAN DFPT Γ-point phonons, permittivity and Born charges with their ground state (16 atoms, 48 k-points, further k-points of its own for the field's response): 3.4 min on 16 vCPUs (AMD EPYC).", "pydefect, finite-size charge corrections, 12 runs: 2 to 3 s each on 4 vCPUs, summing to 25 s.", "Its runs, timed or not, include those on the perfect crystal, and any on an element, but not those behind its hull of competing phases."]}}